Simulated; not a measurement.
{"formula": "Gd2ReO5", "space_group": "I4/m", "property": "effective masses", "method": {"name": "r²SCAN without spin–orbit coupling or phonons, as the bare bands' conductivity masses, averaged over each edge's carriers at 300 K", "program": "The DFT code and BoltzTraP2 26.3.1", "known_error": "We have no test on magnets or on bands as narrow as its holes', whose masses depend strongly on the functional, and whose real carriers often hop as small polarons."}, "notes": ["A carrier's mass is the harmonic mean over directions.", "The distance to the next band is the least at one k-point, among the states within 0.1 eV of the edge.", "Spin–orbit coupling on its heavy atoms can change the masses markedly.", "The moments are held in their order, which a real crystal may have lost at 300 K. Another order, even of nearly the same energy, can halve or double a heavy mass.", "Coordinates of k are in the reciprocal axes of the conventional cell.", "The remaining notes are on the crystal's structure and ground state.", "The gap in r²SCAN is typically 20 to 30% too narrow, by our tests.", "With spin–orbit coupling a gap in r²SCAN is usually too narrow, so it needn't be nearer the real one than the gap without.", "r²SCAN can choose the wrong magnetic order, or give one to a crystal that really has none."], "caution": "Some of these results are doubtful; see the notes after them.", "structure": {"cell": {"a": 8.666, "c": 5.78}, "sites": [["Gd", "8h", 0.1035, 0.3209, 0], ["Re", "4e", 0, 0, 0.308], ["O", "4d", 0, 0.5, 0.25], ["O", "16i", 0.0979, 0.8071, 0.2406]], "relaxed_in": "r²SCAN", "starting_structure": "a guess, made by putting other elements into another crystal's structure, and relaxing or resizing it with learned potentials"}, "values": {"electron_mass_mₑ": 1.7, "electron_masses_by_direction_mₑ": {"in the ab plane": 1.9, "along c": 1.3}, "electron_density_of_states_mass_mₑ": 3.5, "effective_density_of_conduction_states_at_300_K_per_cm3": 1.6e+20, "conduction_bottom_at": "Γ", "distance_to_the_next_conduction_band_of_its_spin_eV": 0.04, "hole_mass_mₑ": 3.5, "hole_masses_by_direction_mₑ": {"in the ab plane": 13, "along c": 1.4}, "hole_density_of_states_mass_mₑ": 14, "effective_density_of_valence_states_at_300_K_per_cm3": 1.3e+21, "valence_top_at": "near k = (0.48, 0.49, 0.43)", "distance_to_the_next_valence_band_of_its_spin_eV": 0.0}, "ground_state": {"method": "r²SCAN", "program": "dft", "energy_above_hull_meV_per_atom": 7, "magnetic_order": "antiferromagnetic"}, "notes_on_the_results": {"notes": ["HSE06 puts the conduction bottom near k = (0.5, 0.5, 0.5), so the electrons' masses may differ from these.", "The remaining notes are on the crystal's structure and ground state.", "The crystal lies 7 meV per atom above another structure of this formula, a measured one (COD 1521237) in space group P4/n."]}, "run_times": {"this_property": ["r²SCAN single point with band energies, 7 runs (16 atoms, 180 k-points, spin-polarised): from 30 s (bands at 1 k-point) to 2.1 min (bands at 320 k-points) on 16 vCPUs, summing to 8.0 min.", "BoltzTraP2, band interpolation and Boltzmann transport (16 atoms, 8 bands, 602 irreducible k-points): 27 s on 4 vCPUs (Intel Xeon).", "Together these used 2.2 vCPU-hours."]}}